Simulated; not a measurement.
{"formula": "WSeS", "space_group": "P-3m1", "property": "point defect", "of": {"defect": "Se vacancy", "site": ["Se", "2d", "1/3", "2/3", 0.4365]}, "method": {"name": "HSE06 supercell at one k-point, with the atoms held where r²SCAN+rVV10 left them after a search in PBEsol, and corrected for its size", "program": "VASP 6.6.1, with our DFT code for the band gap and the permittivities, and pydefect 0.10.1 for the correction", "known_error": "Seven anion vacancies' levels were 0.5 eV from measured ones on average."}, "notes": ["Charges from +2 to −2 were calculated, in a supercell of 108 atoms whose images lie 9.7 Å apart. There, at one mean-value k-point, away from Γ, VASP relaxed ten defect structures with PBEsol, and then, with r²SCAN+rVV10, the best at each charge that the defect held. A relaxation stops, often at its first step in the second functional, once it is predicted to gain under 4 meV more in the first or 8 meV in the second, and that gain is counted. One that runs out of steps may have up to 50 meV left. The size correction (after Kumagai and Oba) uses a static permittivity taken as 5.9 to 14.1 by axis. In our DFT code's perturbation theory with r²SCAN a polar vibration is too near zero in frequency to fix the permittivity, and that vibration is taken as real and very soft. Of two sites it is on the one that is lowest at a charge of +2, by 0.01 eV in PBEsol. Its other charges were started only there, and on another site its levels may differ.", "The remaining notes are on the crystal's structure and ground state.", "With spin–orbit coupling a gap in r²SCAN+rVV10 is usually too narrow, so it needn't be nearer the real one than the gap without."], "caution": "Some of these results are doubtful; see the notes after them.", "values": {"stable_charges": null, "transition_levels": null}, "structure": {"cell": {"a": 3.232, "c": 25.659}, "sites": [["W", "2d", "1/3", "2/3", 0.1207], ["W", "2d", "1/3", "2/3", 0.6293], ["Se", "2d", "1/3", "2/3", 0.3048], ["Se", "2d", "1/3", "2/3", 0.4365], ["S", "2d", "1/3", "2/3", 0.8191], ["S", "2d", "1/3", "2/3", 0.9393]], "relaxed_in": "r²SCAN+rVV10", "starting_structure": "a calculated one from the Alexandria database"}, "ground_state": {"method": "r²SCAN+rVV10", "program": "our DFT code", "energy_above_hull_meV_per_atom": 13, "magnetic_order": "none"}, "notes_on_the_results": {"notes": ["VASP then ran HSE06 on three of the defect's structures and on the perfect cell, with the atoms held. Those are the states that were stable in r²SCAN or might become so, and the hybrid hasn't tested any other charge. The valence-band top is the perfect cell's highest level, moved by r²SCAN's step from its k-point to the true top, and the gap of 1.2 eV is HSE06's by our DFT code. These values leave out spin–orbit coupling, which narrows the ground state's gap by 0.11 eV.", "Its levels in HSE06 aren't settled, since not every run finished soundly.", "Counting from the valence-band top, the study from r²SCAN+rVV10's energies, in the same gap, has (0/−2) at 1.12 eV.", "These further numbers aren't settled. HSE06 has only a state at a charge of 0, and so no level.", "The remaining notes are on the crystal's structure and ground state.", "At its size, the gap in r²SCAN+rVV10 is typically 20 to 40% too narrow, by our tests, and can be under half the real one."]}, "run_times": {"this_property": ["Our DFT code, r²SCAN single point, 2 runs (12 atoms): 7 s (49 k-points) and 13 s (225 k-points) on 4 vCPUs (AMD EPYC).", "Our DFT code, r²SCAN single point with band energies (12 atoms, 144 k-points, bands at 122 k-points): 13 s on 16 vCPUs (AMD EPYC).", "Our DFT code, r²SCAN single point with band energies, 2 runs (12 atoms, 144 k-points): 8 s (bands at 4 k-points) and 9 s (bands at 21 k-points) on 4 vCPUs (AMD EPYC).", "Our DFT code, HSE06 single point with band energies (12 atoms, 144 k-points, bands at 2 k-points): 3.6 min on 16 vCPUs (AMD EPYC).", "Our DFT code, HSE06 single point (12 atoms, 144 k-points): 96 s on 16 vCPUs (AMD EPYC).", "Our DFT code, r²SCAN DFPT Γ-point phonons, permittivity and Born charges with their ground state (12 atoms, 144 k-points, further k-points of its own for the field's response): 68 s on 16 vCPUs (AMD EPYC).", "pydefect, finite-size charge corrections, 10 runs: 2 to 3 s each on 4 vCPUs, summing to 24 s.", "Its runs, timed or not, include those on the perfect crystal, and the semilocal search for the defect's structures."]}}